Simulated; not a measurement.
{"formula": "YMg4Co", "space_group": "Pmma", "property": "magnetic moments under pressure", "method": {"name": "r²SCAN, from cells of slightly less and more volume with the shape and atoms relaxed, at 0 K", "program": "dft", "known_error": "In our tests of r²SCAN on three strongly magnetic metals, the net moment's fall with pressure was within 12% of the measured one in two of them, but three times too small in YFe₂, and in 29 crystals whose d ln m/d ln V was 1 or more, another meta-GGA found no magnetic order in half, and typically differed by a factor of two in the rest."}, "notes": ["The remaining notes are on the crystal's structure and ground state.", "r²SCAN puts the magnetic metals Cr, Fe and Co too low in energy beside many of their compounds, so one that has been made can seem unstable, most of all where that element is among its competing phases.", "r²SCAN can give a metal moments that are too large, or that the real one lacks, and can choose the wrong order."], "values": {"log_moment_slope_with_log_volume": 1.14, "hydrostatic_bulk_modulus_GPa": 49.1}, "structure": {"cell": {"a": 8.693, "b": 4.063, "c": 7.363}, "sites": [["Y", "2e", 0.25, 0, 0.4101], ["Mg", "2a", 0, 0, 0], ["Mg", "2f", 0.25, 0.5, 0.0458], ["Mg", "4j", 0.0624, 0.5, 0.6947], ["Co", "2e", 0.25, 0, 0.7874]], "relaxed_in": "r²SCAN", "starting_structure": "a guess, made by putting other elements into a known structure and scaling its cell"}, "ground_state": {"method": "r²SCAN", "program": "dft", "energy_above_hull_meV_per_atom": 89, "magnetic_order": "ferromagnetic"}, "notes_on_the_results": {"notes": ["With 2% less and more volume (steps of 0.02 in ln V), and the shape and atoms relaxed, in the same magnetic order, the pressure changes by +1.02 and −0.94 GPa, which is a bulk modulus of 49.1 GPa. Each 1% of volume changes a by 0.34%, b by 0.36% and c by 0.30%.", "The integral of the spin density's size, which is 0.37 μB per atom, changes by −2.32% when squeezed and by +2.26% when stretched, so d ln m/d ln V is 1.14. The net moment changes by 0.000 and +0.002 μB per formula unit."]}, "run_times": {"this_property": ["r²SCAN relaxation in a fixed cell, 6 runs (12 atoms, 360 k-points, spin-polarised): from 13 s (1 step) to 78 s (3 steps) on 16 vCPUs, summing to 4.4 min."]}}